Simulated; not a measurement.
{"formula": "Ag7Zr6F31", "space_group": "R-3", "property": "surface energy and band edges", "of": {"face": "(0 2 -2 1)", "terminations": ["AgF (out of AgF2), with half a plane of F at 0.23 Å, AgF2 at 0.91 Å, F at 1.08 Å, Zr at 1.23 Å, 2 F at 1.32 Å, 2 F at 1.56 Å, AgF (out of AgF2) at 1.81 Å and Zr at 2.05 Å beneath it as cut", "F (out of AgF2), with F at 1.08 Å, Zr at 1.23 Å, 2 F at 1.33 Å, half a plane of F at 1.54 Å, F (out of AgF2) at 1.81 Å, Zr at 2.05 Å, F at 2.26 Å, Zr at 2.43 Å, F at 2.57 Å, F at 2.74 Å, F at 2.83 Å, AgF at 2.98 Å and AgF at 3.27 Å beneath it as cut"]}, "method": {"name": "r²SCAN on a slab", "program": "dft"}, "notes": ["The cut isn't flat, but goes round some atoms.", "The cut breaks 11.2 Ag–F (2.44 to 2.63 Å) and 9.4 Zr–F (2.06 to 2.20 Å) bonds per nm², for the two new faces together.", "The slab's two sides differ, so its energy and stress are their means, and any pair of numbers is in the order of the terminations.", "The slab is bare and stoichiometric. A learned potential (PET-OMat) chose its cut.", "The remaining notes are on the crystal's structure and ground state.", "r²SCAN puts Cu's and Ag's filled d levels too high, so such a compound's gap is typically 1 to 2 eV too narrow, and can close."], "caution": "Some of these results are doubtful; see the notes after them.", "values": {"mean_surface_energy_J_per_m2": null, "ionisation_energy_eV": null, "electron_affinity_eV": null}, "structure": {"cell": {"a": 13.959, "c": 9.751}, "sites": [["Ag", "3a", 0, 0, 0], ["Ag", "18f", 0.0287, 0.4453, 0.6568], ["Zr", "18f", 0.0541, 0.8661, 0.3292], ["F", "3b", 0, 0, 0.5], ["F", "18f", 0.0229, 0.4475, 0.9261], ["F", "18f", 0.0363, 0.9108, 0.7174], ["F", "18f", 0.0413, 0.429, 0.4032], ["F", "18f", 0.048, 0.2104, 0.4976], ["F", "18f", 0.0547, 0.8752, 0.1175]], "relaxed_in": "r²SCAN", "starting_structure": "a measured one from the Crystallography Open Database", "slab": {"atoms": 132, "thickness_A": 15.4, "surface_cell": {"a": 10.35, "b": 10.35, "gamma": 95.2}}}, "ground_state": {"method": "r²SCAN", "program": "dft", "energy_above_hull_meV_per_atom": 0, "magnetic_order": "none"}, "notes_on_the_results": {"notes": ["As cut, the slab has an electric field inside, from a polar cut or from charge that passes between its sides, and it wasn't relaxed. Another termination of this face needn't have one. Such a field tilts a slab's levels, and makes its energy depend on its thickness. So its figures are unreliable, and none is given as a value."], "on_the_method": {"known_error": "None applies, since it gives no value."}}, "run_times": {"this_property": ["The learned potential PET-OMat, first guess at the structure, which DFT may not use (44 atoms): 9 s on 4 vCPUs (AMD EPYC).", "The learned potential PET-OMat, screening and relaxations of candidate slabs, 10 runs: from 7 s (at most 128 atoms) to 19 min (at most 200 atoms, 10 faces) on 16 vCPUs, summing to 46 min.", "r²SCAN single point, 17 runs: from 15 s (44 atoms, 32 k-points) to 11 min (132 atoms, 49 k-points, cell with vacuum) on 16 vCPUs, summing to 56 min.", "r²SCAN single point (44 atoms, 20 k-points): 36 s on 4 vCPUs (Intel Xeon).", "r²SCAN single point (132 atoms, 36 k-points, cell with vacuum): 6.2 min on 32 vCPUs (AMD EPYC).", "r²SCAN relaxation in a fixed cell, 3 runs (cell with vacuum): from 81 s (132 atoms, 4 k-points, 5 steps) to 4.7 min (264 atoms, 2 k-points, 13 steps) on 16 vCPUs (AMD EPYC), summing to 7.9 min.", "r²SCAN single point with band energies, 2 runs: 7 s (44 atoms, 3×3×3 k-mesh, bands at 1 k-point) and 6.6 min (264 atoms, 3 k-points, bands at 11 k-points, cell with vacuum) on 16 vCPUs (AMD EPYC).", "HSE06 single point with band energies (44 atoms, 3×3×3 k-mesh, bands at 1 k-point): 35 s on 32 vCPUs (Intel Xeon).", "Together these used 35 vCPU-hours.", "These runs were for 7 cuts of its faces together."]}}